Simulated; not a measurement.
{"formula": "Na7O2I2Cl", "space_group": "I4/mmm", "property": "band gap", "method": {"name": "HSE06, without phonons or spin–orbit coupling, but for the values that name the coupling", "program": "dft", "known_error": "In our tests on 150 semiconductors to which it gave 1 to 4 eV, HSE06 missed the measured gap by 0.3 eV on average, and was up to about 1 eV too narrow in ionic ones."}, "notes": ["The change that spin–orbit coupling makes to the gap is from HSE06 made self-consistent with it.", "In our tests on 16 gaps under 4 eV, HSE06 with the coupling was 0.2 eV narrower than measured on average, and it can be 1 eV narrower in an ionic crystal."], "values": {"band_gap_eV": 3.64, "gap_type": "direct", "valence_top_at": "Γ", "conduction_bottom_at": "Γ", "least_direct_gap_eV": 3.64, "band_gap_with_spin_orbit_eV": 3.59, "least_direct_gap_with_spin_orbit_eV": 3.59}, "structure": {"cell": {"a": 4.567, "c": 24.92}, "sites": [["Na", "2a", 0, 0, 0], ["Na", "4e", 0, 0, 0.1804], ["Na", "8g", 0, 0.5, 0.0879], ["O", "4e", 0, 0, 0.0894], ["I", "4e", 0, 0, 0.3132], ["Cl", "2b", 0, 0, 0.5]], "relaxed_in": "r²SCAN", "starting_structure": "a calculated one from the Alexandria database"}, "ground_state": {"method": "r²SCAN", "program": "dft", "energy_above_hull_meV_per_atom": 6, "band_gap_eV": 2.9, "band_gap_with_spin_orbit_eV": 2.88, "magnetic_order": "none"}, "run_times": {"this_property": ["HSE06 single point with band energies (12 atoms, 49 k-points, bands at 4 k-points): 11 s on 16 vCPUs (AMD EPYC).", "HSE06 single point (12 atoms, 25 k-points): 10 s on 16 vCPUs (Intel Xeon).", "HSE06+SOC single point (12 atoms, 25 k-points): 69 s on 16 vCPUs (Intel Xeon).", "Together these used 24 vCPU-minutes."]}}